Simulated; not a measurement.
{"formula": "Hf3SiO8", "space_group": "I-42m", "property": "infrared spectrum", "method": {"name": "r²SCAN, from the harmonic vibrations at Γ and the Born charges", "program": "our DFT code", "known_error": "In our tests of r²SCAN on 200 measured infrared and Raman lines of 41 crystals, half of the frequencies were within 1.6% and nine in ten within 7%, soft ones worst, but no intensity was compared with a measurement."}, "notes": ["By symmetry, the optical modes are 4A1 + 3B1, seen in Raman spectra alone; 6B2 + 9E, seen in both Raman and infrared spectra; and 2A2, seen in neither.", "The lines are at their harmonic, transverse frequencies. Stability away from Γ wasn't calculated. Intensities are areas, averaged over directions and for a mole of the formula as it's written. A relative one has the largest as 100, and is null where symmetry forbids the line. Brackets give the direction of the field that is absorbed. Only the main shares of the kinetic energy are given. A line with no motion named may still stretch bonds.", "The values leave out spin–orbit coupling.", "The remaining notes are on the crystal's structure and ground state.", "The gap in r²SCAN is typically 20 to 30% too narrow, by our tests."], "caution": "Some of these results are doubtful; see the notes after them.", "values": {"infrared_active_lines": 15, "strongest_line_cm-1": 605, "its_intensity_km_per_mol": 4004, "total_intensity_km_per_mol": 11991, "highest_polar_longitudinal_frequency_cm-1": 929, "lines": [{"frequency_cm-1": 88, "symmetry": "B1", "relative_intensity": null, "raman_active": true, "kinetic_energy": "Hf 93%"}, {"frequency_cm-1": 109, "symmetry": "E (⊥ c)", "relative_intensity": 9, "raman_active": true, "kinetic_energy": "Hf 75%, O 22%"}, {"frequency_cm-1": 199, "symmetry": "E (⊥ c)", "relative_intensity": 3, "raman_active": true, "kinetic_energy": "Hf 85%, O 15%"}, {"frequency_cm-1": 200, "symmetry": "A2", "relative_intensity": null, "raman_active": false, "kinetic_energy": "O 100%", "motion": "turns SiO₄ groups"}, {"frequency_cm-1": 212, "symmetry": "B2 (∥ c)", "relative_intensity": 7, "raman_active": true, "kinetic_energy": "Hf 78%"}, {"frequency_cm-1": 217, "symmetry": "E (⊥ c)", "relative_intensity": 44, "raman_active": true, "kinetic_energy": "O 52%, Hf 46%"}, {"frequency_cm-1": 243, "symmetry": "B2 (∥ c)", "relative_intensity": 19, "raman_active": true, "kinetic_energy": "O 52%, Hf 40%"}, {"frequency_cm-1": 301, "symmetry": "E (⊥ c)", "relative_intensity": 2, "raman_active": true, "kinetic_energy": "O 70%, Si 25%"}, {"frequency_cm-1": 340, "symmetry": "B2 (∥ c)", "relative_intensity": 5, "raman_active": true, "kinetic_energy": "O 74%, Si 25%"}, {"frequency_cm-1": 364, "symmetry": "A1", "relative_intensity": null, "raman_active": true, "kinetic_energy": "O 100%"}, {"frequency_cm-1": 369, "symmetry": "E (⊥ c)", "relative_intensity": 18, "raman_active": true, "kinetic_energy": "O 96%", "motion": "turns SiO₄ groups"}, {"frequency_cm-1": 395, "symmetry": "B1", "relative_intensity": null, "raman_active": true, "kinetic_energy": "O 94%", "motion": "bends SiO₄ groups"}, {"frequency_cm-1": 406, "symmetry": "A1", "relative_intensity": null, "raman_active": true, "kinetic_energy": "O 100%"}, {"frequency_cm-1": 510, "symmetry": "E (⊥ c)", "relative_intensity": 2, "raman_active": true, "kinetic_energy": "O 78%, Si 20%", "motion": "bends SiO₄ groups"}, {"frequency_cm-1": 523, "symmetry": "E (⊥ c)", "relative_intensity": 5, "raman_active": true, "kinetic_energy": "O 96%", "motion": "stretches Hf–O"}, {"frequency_cm-1": 563, "symmetry": "B2 (∥ c)", "relative_intensity": 39, "raman_active": true, "kinetic_energy": "O 79%, Si 19%", "motion": "stretches Hf–O"}, {"frequency_cm-1": 586, "symmetry": "B2 (∥ c)", "relative_intensity": 5, "raman_active": true, "kinetic_energy": "O 96%", "motion": "stretches Hf–O"}, {"frequency_cm-1": 605, "symmetry": "E (⊥ c)", "relative_intensity": 100, "raman_active": true, "kinetic_energy": "O 87%", "motion": "stretches Hf–O"}, {"frequency_cm-1": 626, "symmetry": "B1", "relative_intensity": null, "raman_active": true, "kinetic_energy": "O 99%", "motion": "stretches Hf–O"}, {"frequency_cm-1": 690, "symmetry": "A1", "relative_intensity": null, "raman_active": true, "kinetic_energy": "O 100%", "motion": "stretches Hf–O"}, {"frequency_cm-1": 736, "symmetry": "A2", "relative_intensity": null, "raman_active": false, "kinetic_energy": "O 100%", "motion": "stretches Hf–O"}, {"frequency_cm-1": 816, "symmetry": "A1", "relative_intensity": null, "raman_active": true, "kinetic_energy": "O 100%", "motion": "stretches Si–O symmetrically"}, {"frequency_cm-1": 822, "symmetry": "B2 (∥ c)", "relative_intensity": 10, "raman_active": true, "kinetic_energy": "O 67%, Si 32%", "motion": "stretches Si–O antisymmetrically"}, {"frequency_cm-1": 856, "symmetry": "E (⊥ c)", "relative_intensity": 32, "raman_active": true, "kinetic_energy": "O 65%, Si 35%", "motion": "stretches Si–O antisymmetrically"}]}, "structure": {"cell": {"a": 4.934, "c": 10.405}, "sites": [["Hf", "2a", 0, 0, 0], ["Hf", "4d", 0, 0.5, 0.25], ["Si", "2b", 0, 0, 0.5], ["O", "8i", 0.19, 0.19, 0.1614], ["O", "8i", 0.2026, 0.2026, 0.4162]], "relaxed_in": "r²SCAN", "starting_structure": "an ordered model of a disordered alloy, made by putting other elements into a structure from the Materials Project or the Crystallography Open Database and relaxing it with the learned potential PET-OMat"}, "ground_state": {"method": "r²SCAN", "program": "our DFT code", "energy_above_hull_meV_per_atom": 58, "magnetic_order": "none"}, "repeats": [{"of": "the infrared spectrum", "report": ["Where the record gives no value, any figure that this repeat has for it isn't a value either.", "The force constants were calculated again, by displacements in VASP with r²SCAN, on the first calculation's structure, with no atom relaxed again. The highest mode lies at 859 cm⁻¹. The line at 605 cm⁻¹ moves to 615. The strengths rest on Born charges from finite fields in VASP with r²SCAN. The strongest line, at 615 cm⁻¹ and of symmetry E, has 4063 km/mol for each formula unit. All the infrared modes together have 11943, or 94.28 km/mol for each Å³. The strongest has 34% of the whole spectrum's strength."]}], "notes_on_the_results": {"notes": ["The Born charges, as means over directions and each element's atoms, are 5.17 for Hf, 3.75 for Si and −2.41 for O.", "In this method a strain lowers the structure's energy, so it is mechanically unstable, and these values are for it undistorted."]}, "run_times": {"this_property": ["Our DFT code, r²SCAN DFPT Γ-point phonons, permittivity and Born charges with their ground state (12 atoms, 75 k-points, 75-point k-mesh for the density and further k-points of its own for the field's response): 17 s on 16 vCPUs (AMD EPYC)."]}}